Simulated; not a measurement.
{"formula": "SrMgGa2Al", "space_group": "I-4m2", "property": "electric field gradients and quadrupole couplings", "method": {"name": "r²SCAN", "program": "dft", "known_error": "In our tests on 74 crystals, 83 quadrupole couplings of various elements lay typically 10% from the measured ones, and within 25% four times in five, though small ones can be far off."}, "notes": ["The gradients are for atoms at rest. Vzz is the tensor's principal value of largest size. A coupling is the size of eQVzz/h, for the isotope's tabulated quadrupole moment Q (Stone, IAEA, INDC(NDS)-0833, 2021)."], "caution": "Some of these results are doubtful; see the notes after them.", "values": {"sites": {"Sr": {"Vzz_1e21_V_per_m2": 2.5, "asymmetry": 0.0, "isotope": "87Sr", "quadrupole_coupling_size_MHz": 18.4, "highest_NQR_line_MHz": 3.07}, "Mg": {"Vzz_1e21_V_per_m2": -1.07, "asymmetry": 0.0, "isotope": "25Mg", "quadrupole_coupling_size_MHz": 5.15, "highest_NQR_line_MHz": 1.54}, "Ga": {"Vzz_1e21_V_per_m2": 1.45, "asymmetry": 0.79, "isotope": "69Ga", "quadrupole_coupling_size_MHz": 6.0, "highest_NQR_line_MHz": 3.3}, "Al": {"Vzz_1e21_V_per_m2": -0.73, "asymmetry": 0.0, "Vzz_axis": "along c", "isotope": "27Al", "quadrupole_coupling_size_MHz": 2.58, "highest_NQR_line_MHz": 0.774}}}, "structure": {"cell": {"a": 4.399, "c": 11.476}, "sites": [["Sr", "2a", 0, 0, 0], ["Mg", "2c", 0, 0.5, 0.25], ["Ga", "4e", 0, 0, 0.389], ["Al", "2d", 0, 0.5, 0.75]], "relaxed_in": "r²SCAN", "starting_structure": "a calculated one from the Alexandria database"}, "ground_state": {"method": "r²SCAN", "program": "dft", "energy_above_hull_meV_per_atom": 0, "magnetic_order": "none"}, "notes_on_the_results": {"notes": ["By Löwdin's projections, Al's p orbital along the axis of Vzz holds 0.75 electrons, and the two across it 0.77 each on average. These counts move charge from anions to cations, so they compare only between sites with like neighbours, and to about 0.03 electron. In our tests an imbalance of under 0.2 electron followed the gradient poorly.", "At Sr, Mg and Ga, a coarser mesh of k-points may change the gradient by up to a quarter, or by 0.04 × 10²¹ V/m² where it is small."]}, "run_times": {"this_property": ["r²SCAN single point with electric field gradients (5 atoms, 4,000 k-points): 15 s on 16 vCPUs (AMD EPYC).", "r²SCAN single point with electric field gradients (5 atoms, 1,600 k-points): 17 s on 4 vCPUs (AMD EPYC).", "r²SCAN single point (5 atoms, 864 k-points): 19 s on 4 vCPUs (AMD EPYC).", "Together these used 6.4 vCPU-minutes."]}}